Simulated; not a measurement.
{"molecule": "VCl3(OSiMe3)", "what": "The cross section and rate for the ionisation of trichloro(trimethylsiloxo)vanadium by electrons, with its polarisability, in the gas", "formula": "C3H9Cl3OSiV", "ligands": {"OSiMe3": "trimethylsiloxo"}, "about": "Each species is calculated as one molecule in vacuum, in its lowest form found. Molecules are chosen to fill series, and some have never been made.", "series": ["The ions of MCl3(OSiMe3), in the gas", "The ions of VCl3X, in the gas"], "method": {"structure": "The lowest form found of the neutral, a doublet, from starts that the learned potential OrbMol-v2 proposed. It was relaxed in ωB97X-D3(BJ), in PySCF.", "cross_section": "The binary-encounter-Bethe (BEB) model of Kim and Rudd (Phys. Rev. A 50, 3954), a formula with no fitted constant, on the binding and kinetic energies of Hartree–Fock orbitals from PySCF 2.15.1. Those are in def2-TZVP. The level with the largest share (35%) of the orbital that ωB97X-D3(BJ)'s ion lacks is moved to ωB97M-V's vertical ionisation energy, as is any that lies above that, and the others keep Hartree–Fock's energies, which are often too deep. The rates depend strongly on those levels, so they're rougher than the peak. It's the total over all the ions that a collision gives, but leaves out excitation followed by autoionisation. Orbitals of like energies are listed together. Atoms beyond Ne have that basis uncontracted, and SBKJC core potentials, after Huo and Kim (Chem. Phys. Lett. 319, 576). Ionisation from those cores is left out.", "on_G₀W₀'s_levels": "The same sum, on ωB97X-D3(BJ)'s orbitals in that basis, with their binding energies from PySCF's G₀W₀ (density-fitted, by analytic continuation), and with no level moved. Each estimates a band of the photoelectron spectrum, without spin–orbit coupling, though beyond about 20 eV a real band often breaks up into satellites. Levels that DFT puts deeper than 40 eV only keep DFT's energies, and are marked so. A level's make-up is Löwdin's, in the free atoms' orbitals. Each spin has levels of its own, which only roughly stand for the ion's multiplets.", "dipole_and_polarisability": "ωB97M-V without its VV10 term, in PySCF, with all electrons in x2c-TZVPPall and diffuse functions. The polarisability is the electronic part alone, from the dipole in small static fields."}, "checks_against_measurements": ["On 1 measured peak cross section of a transition metal's compound, BEB on Hartree–Fock's levels is off by 0.30 Å² (2.0%), but that is too few to judge. BEB on G₀W₀'s levels is off by 9.7%.", "The rates, and the cross sections away from the peak, aren't checked.", "On 23 measured first photoelectron bands of transition metals' compounds (mostly closed shells), G₀W₀ is off by a mean of 0.25 eV (2.6%) and at most 0.7 eV, which passes the limit of 5% that was set beforehand. Their deeper levels aren't checked.", "On 16 measured polarisabilities (of hydrides, halides, three metallocenes and OsO4), ωB97M-V is off by a mean of 0.31 Å³ (3.6%), which passes the limit of 6% that was set beforehand, as do its trends. It had no case like this one, so this counts as unchecked."], "doubts": ["Some of these results are doubtful; see the notes after them."], "vertical_ionisation_energy_eV": {"ωB97M-V": 9.02, "PBE0-D3(BJ)": 8.69, "r²SCAN-D4": 8.07, "B2GP-PLYP-D3(BJ)": 7.73}, "Hartree–Fock_orbitals_[binding_eV,kinetic_eV,electrons]": [[12.1, 32.3, 4], [12.2, 25.5, 2], [12.5, 36.5, 1], [12.7, 25.2, 3], [12.8, 28.6, 1], [13.6, 23.7, 4], [13.7, 25.1, 1], [14.3, 33.6, 4], [14.9, 27.8, 4], [15.0, 31.3, 5], [15.0, 35.1, 1], [15.6, 27.4, 4], [16.3, 26.9, 2], [16.5, 43.5, 2], [16.8, 48.2, 2], [19.0, 105.8, 1, "moved to the ionisation energy"], [19.7, 50.3, 1], [19.8, 67.2, 1], [25.6, 33.0, 4], [26.8, 29.6, 2], [29.5, 16.1, 6], [36.5, 76.7, 2], [58.8, 75.3, 2], [61.2, 75.1, 2], [62.8, 76.2, 2], [92.6, 41.6, 1], [95.1, 41.7, 1], [305.2, 435.9, 6], [560.6, 794.4, 2]], "BEB_cross_section_Å²": {"10 eV": 0.0339, "12 eV": 0.107, "15 eV": 1.77, "20 eV": 7.39, "30 eV": 15.4, "50 eV": 22.3, "70 eV": 23.9, "100 eV": 23.4, "200 eV": 18.8, "500 eV": 11.1, "1000 eV": 6.72}, "its_peak": {"eV": 76, "Å²": 24.0}, "BEB_rate_coefficient_for_Maxwellian_electrons_m³_per_s": {"kT = 2 eV": {"value": 2.8e-16, "with_the_methods'_highest_and_lowest_ionisation_energies": [2.8e-16, 3.4e-16]}, "kT = 3 eV": {"value": 3e-15, "with_the_methods'_highest_and_lowest_ionisation_energies": [3e-15, 3.3e-15]}, "kT = 5 eV": {"value": 2.5e-14, "with_the_methods'_highest_and_lowest_ionisation_energies": [2.5e-14, 2.6e-14]}, "kT = 10 eV": {"value": 1.5e-13, "with_the_methods'_highest_and_lowest_ionisation_energies": [1.5e-13, 1.5e-13]}}, "on_G₀W₀'s_levels": {"G₀W₀_levels_[binding_eV,kinetic_eV,electrons,make-up]": [[9.3, 91.6, 1, "51% Cl 3p, 38% V 3d"], [11.1, 33.6, 1, "40% Cl 3p, 34% C 2p"], [11.2, 29.4, 4, "64% Cl 3p, 21% C 2p"], [11.3, 34.0, 1, "48% C 2p, 23% Cl 3p"], [11.7, 26.4, 4, "64% Cl 3p, 23% C 2p"], [12.4, 25.2, 4, "86% Cl 3p"], [12.6, 27.0, 1, "82% Cl 3p"], [12.9, 36.6, 3, "70% Cl 3p"], [12.9, 40.0, 1, "76% Cl 3p, 20% V 3d"], [13.4, 29.7, 2, "78% Cl 3p"], [13.6, 53.2, 1, "33% V 3d, 26% C 2p"], [13.7, 38.1, 4, "37% C 2p, 24% H 1s"], [14.0, 28.9, 1, "54% C 2p, 36% H 1s"], [14.0, 35.4, 3, "46% C 2p, 26% H 1s"], [14.6, 30.1, 4, "53% C 2p, 30% H 1s"], [14.9, 38.5, 2, "34% O 2p, 30% C 2p"], [15.0, 47.2, 1, "39% O 2p, 24% C 2p"], [15.1, 30.1, 2, "46% C 2p"], [15.1, 38.4, 1, "36% C 2p, 28% O 2p"], [17.3, 49.0, 2, "50% O 2p"], [22.6, 33.9, 4, "52% C 2s, 36% H 1s"], [23.5, 30.3, 2, "48% C 2s, 31% H 1s"], [24.7, 16.4, 6, "91% Cl 3s"], [30.3, 77.3, 2, "77% O 2s"], [50.5, 74.1, 2, "98% V 3p", "DFT's"], [52.1, 74.3, 4, "98% V 3p", "DFT's"], [79.2, 40.9, 2, "97% V 3s", "DFT's"], [279.4, 435.5, 6, "99% C 1s", "DFT's"], [524.2, 793.8, 2, "100% O 1s", "DFT's"]], "BEB_cross_section_Å²": {"10 eV": 0.0246, "12 eV": 0.388, "15 eV": 3.32, "20 eV": 9.95, "30 eV": 18.9, "50 eV": 26.1, "70 eV": 27.5, "100 eV": 26.7, "200 eV": 21.2, "500 eV": 12.4, "1000 eV": 7.49}, "its_peak": {"eV": 73, "Å²": 27.6}, "BEB_rate_coefficient_for_Maxwellian_electrons_m³_per_s": {"kT = 2 eV": 4.6e-16, "kT = 3 eV": 4.6e-15, "kT = 5 eV": 3.4e-14, "kT = 10 eV": 1.9e-13}, "agreement": "Its first level, at 9.31 eV, is 3% above ωB97M-V's vertical ionisation energy. Its peak is 15% above that on Hartree–Fock's levels, and its rate at kT = 3 eV is 51% above theirs."}, "in_ωB97M-V": {"dipole_moment_D": 3.98, "mean_polarisability_Å³": 21.6}, "atoms_in_ωB97X-D3(BJ)_Å": "V 0.000 0.000 0.000; Cl -0.980 -1.640 1.007; Cl 0.531 1.395 1.555; Cl -1.379 0.912 -1.358; C 2.852 -1.542 1.694; Si 2.674 -1.701 -0.146; C 4.183 -1.113 -1.054; C 2.136 -3.399 -0.663; O 1.417 -0.654 -0.643; H 1.924 -1.835 2.210; H 3.664 -2.196 2.052; H 3.092 -0.507 1.984; H 4.032 -1.154 -2.144; H 5.050 -1.747 -0.806; H 4.431 -0.076 -0.778; H 1.184 -3.668 -0.182; H 2.002 -3.458 -1.755; H 2.891 -4.147 -0.371", "notes_on_the_results": {"doubts": ["ωB97M-V lies 0.34 eV outside the other functionals' range for the vertical ionisation energy, so the main value is unsure. In smaller compounds of transition metals where it did so, CCSD(T) usually lay towards the others."]}, "run_times": ["ωB97X-D3(BJ) relaxations of a neutral species, with its vibrations, and its single points in four functionals and with spin–orbit coupling, and its ions at that structure, its Hartree–Fock orbitals and its dipole in small fields, in PySCF (18 atoms): 3,267 s on 8 vCPUs (AMD EPYC).", "ωB97X-D3(BJ) single points of a neutral and its cation, with the neutral's Hartree–Fock orbitals and G0W0 levels, in PySCF (18 atoms): 714 s on 8 vCPUs (AMD EPYC)."]}